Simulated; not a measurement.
{"formula": "Sc2Zr3Ru2", "space_group": "C2/m", "property": "optical response and colour of a metal", "method": {"name": "r²SCAN", "program": "dft", "known_error": "In our tests on 21 metals, its reflectance near 633 nm missed the measured one by 4 percentage points in the median, but by 19 to 28 in copper, TiN and AuAl₂, and in an earlier test by 38 in VN."}, "notes": ["The spectrum is that of independent particles, without local fields or spin–orbit coupling. The free electrons' damping isn't calculated, but taken as 0.1 eV. The transitions between bands are smeared by 0.1 eV, and their lifetimes, which would smooth peaks and dips, are left out.", "A reflectance is a flat surface's at normal incidence, and the colour is that of its mirror reflection in daylight. They and ε are means over polarisations. The film is free-standing and has that mean ε, and the sunlight is AM1.5G. The sphere is far smaller than the wavelength, and a value for a range is a mean over photon energy. The dip is the lowest clear local minimum from 390 to 750 nm, and its place is only rough.", "The lowest plasmon is taken as the first energy at which ε₁ rises through zero with an ε₂ under 2, or under 5 if that zero is sharp. The strongest peak of energy loss can lie far higher. Over 8 eV ε₁ often grazes zero, so the plasmon can be many eV wide, and another zero could have counted. Its energy hasn't been tested against measurement."], "structure": {"cell": {"a": 11.312, "b": 3.384, "c": 8.51, "beta": 116.85}, "sites": [["Sc", "4i", 0.3457, 0, 0.1851], ["Zr", "2a", 0, 0, 0], ["Zr", "4i", 0.1143, 0, 0.4383], ["Ru", "4i", 0.3208, 0, 0.756]], "relaxed_in": "r²SCAN", "starting_structure": "a calculated one from the Alexandria database"}, "values": {"unscreened_plasma_energy_of_free_electrons_eV": 2.68, "least_unscreened_plasma_energy_over_polarisations_eV": 1.95, "polarisation_of_plasmon_and_onset": "in the direction in which the crystal conducts best", "lowest_plasmon_eV": 15.86, "interband_onset_eV": null, "reflectance_percent": {"450 nm": 51, "550 nm": 50, "633 nm": 53, "650 nm": 54}, "permittivity_at_633_nm": {"ε1": 0.92, "ε2": 20}, "dip_in_reflectance": {"wavelength_nm": 520, "reflectance_percent": 50}, "interband_ε2": {"0.5 eV": 78, "0.75 eV": 48, "1 eV": 39, "1.25 eV": 33, "1.5 eV": 27, "2 eV": 19, "3 eV": 18, "5 eV": 9.2}, "colour_CIELAB": {"L*": 76, "a*": 2, "b*": 0, "C*": 2}, "sunlight_absorbed_by_an_opaque_piece_percent": 43, "daylight_through_a_10_nm_film_percent": 24, "width_of_hyperbolic_range_eV": 0.0, "absorption_of_a_small_sphere_in_water_um2_per_um3": {"400 to 700 nm": 13, "700 to 1350 nm": 4.8}, "mean_interband_ε2_from_800_to_2500_nm": 42}, "ground_state": {"method": "r²SCAN", "program": "dft", "energy_above_hull_meV_per_atom": 77, "magnetic_order": "none"}, "notes_on_the_results": {"notes": ["The free electrons' plasma energy is 2.68 eV (3.0 at 41° from c, 3.0 along b and 2.0 at 14° from a). The plasmon is given for light polarised in the direction in which the crystal conducts best. That polarisation's ε₁ first rises through zero at 1.22 eV, but with an ε₂ of 29 that is too damped to count as a plasmon. The lowest zero that is sharp, or has little loss, is the plasmon at 15.86 eV.", "For light polarised in the direction in which the crystal conducts best, the ε₂ of the transitions between bands is already over 1 at 0.3 eV, the lowest energy that is looked at, so no onset is given. A clear window, in which it stays under 1 just above the plasmon, is looked for only where the plasmon lies under 5 eV.", "At 633 nm, by axis, ε is −1.8 + 19i along b, −0.11 + 20i nearly perpendicular to the bc plane and 4.7 + 20i at 4° from c. Depending on the polarisation, the reflectance runs from 51 to 54%, a contrast of 4 points by the unrounded values.", "The absorption of a small sphere of it in water has no strong, clear peak between 0.5 and 5 eV, but rises to 57 μm² per μm³ by 5 eV. The sphere's plasmon needs ε₁ near −3.5 and a small ε₂.", "From 0.3 eV, the lowest energy that is looked at, to 2.07 eV, ε₁ is negative for one polarisation and positive for another, and that is the widest of several such stretches. But to count as hyperbolic it has to be larger in size than ε₂ in both, and no such range is 0.05 eV wide. Within that stretch it comes nearest at 0.44 eV, where ε is −34 + 92i along b and 21 + 83i at 4° from a."]}, "run_times": {"this_property": ["r²SCAN single point with independent-particle optics (7 atoms, 432 k-points, 123 bands, k·p interpolation between the k-points): 1.8 min on 4 vCPUs (Intel Xeon)."]}}